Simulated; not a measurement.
{"formula": "YCuZn", "space_group": "Pnma", "property": "orbital make-up of the electronic states", "method": {"name": "r²SCAN, with Löwdin's projections of the states", "program": "our DFT code", "known_error": "In our tests on 61 crystals, our DFT code and VASP agreed within 0.05 eV on a centre and 1 point on a share nine times in ten, but another choice of orbitals often changes a share by 10 to 60% of itself, and typically moves a centre by 0.1 eV, or by 0.3 for an early metal's d and 0.7 for a metal's p."}, "notes": ["Our DFT code projects the states on free atoms' orbitals, made orthogonal by Löwdin's method, and our own script averages over energy, so counts and shares are approximate.", "A shell's centre is the mean energy of the middle 80% of its filled states, over all its element's atoms, and its marks are the means around their 10% and 90% points. Its count includes its share of the bonds, so a formally empty shell has one too.", "In our tests against measurement (in arXiv:1505.05245 and arXiv:2007.11150), r²SCAN put the d states of Zn and Cd 1.6 to 3.2 eV too high.", "Energies are from the Fermi level, and states are counted down to −12 eV, or −17 for Y 4d and Zn 3d. A shell may have gaps between its marks, so its centre is a mean and needn't be a level. Weight in a distant band can pull a mark far out, and the centre too.", "Densities of states are of both spins, and are converged to about 5%, except beside narrow peaks and in dips. Those at the Fermi level are averaged over about 0.1 eV, so beside a steep edge they take in its tail.", "The d shell of Y is wide enough to take in part of the neighbours' states, so its weight in the filled states and at the Fermi level can be too high."], "caution": "Some of these results are doubtful; see the notes after them.", "values": {"filled_shells": {"Y 4d": {"electrons_per_atom": 2.4, "centre_eV": -2.08, "lower_mark_eV": -5.3, "upper_mark_eV": -0.2}, "Cu 3d": {"electrons_per_atom": 9.7, "centre_eV": -3.23, "lower_mark_eV": -3.8, "upper_mark_eV": -2.8}, "Zn 3d": {"electrons_per_atom": 9.9, "centre_eV": -7.31, "lower_mark_eV": -7.4, "upper_mark_eV": -7.2}}, "states_at_the_fermi_level_per_eV_per_atom": 0.63, "mean_states_per_eV_per_atom_in_ranges_from_the_fermi_level": {"−1.5 to 0 eV": 0.51, "−0.3 to 0 eV": 0.64, "0 to 0.3 eV": 0.72, "0 to 1.5 eV": 0.64}, "shares_at_the_fermi_level_percent": {"Y 4d": 54, "Cu 3d": 4, "Zn 3d": 1, "the rest": 42}, "states_at_the_fermi_level_per_eV_per_atom_of_its_element": {"Y 4d": 1.02, "Cu 3d": 0.075, "Zn 3d": 0.01}}, "structure": {"cell": {"a": 6.977, "b": 4.375, "c": 7.288}, "sites": [["Y", "4c", 0.012, 0.25, 0.2032], ["Cu", "4c", 0.2978, 0.25, 0.9129], ["Zn", "4c", 0.1855, 0.25, 0.5822]], "relaxed_in": "r²SCAN", "starting_structure": "a calculated one from the Alexandria database"}, "ground_state": {"method": "r²SCAN", "program": "our DFT code", "energy_above_hull_meV_per_atom": 1, "magnetic_order": "none"}, "notes_on_the_results": {"notes": ["Within 1.5 eV of the Fermi level the density of states, per eV and atom and averaged over about 0.1 eV, is highest (0.93) at +1.05 eV. It stays above half of that from −0.93 to +1.38 eV. Within 1.5 eV of the Fermi level it is lowest (0.26) at the lower end of that range.", "The rest of the states lies in shells that aren't named, such as most elements' outer s, or in no orbital, as between the atoms. At the Fermi level it is so large that the named shells are a poor description. Most metals' empty p shells aren't projected on, so their neighbours' counts and shares take in part of that weight."]}, "run_times": {"this_property": ["Our DFT code, r²SCAN single point with density of states (12 atoms, 200 k-points, 1,350-point k-mesh for the density of states): 27 s on 16 vCPUs (AMD EPYC)."]}}